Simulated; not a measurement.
{"material": "amorphous Si₅₂Y₃₇Al₁₁ oxide", "nominal_atomic_percent": {"Al": 3.99, "O": 63.77, "Si": 18.84, "Y": 13.41}, "how_its_cells_were_made": "The learned potential PET-MAD-S 1.6 cooled 6 melts of about 101 atoms (starting temperature 3800 to 4400 K) at 84 to 97 K/ps, with its pressure corrected to DFT's, to 45% of their starting temperature, and then to 300 K in a few ps. VASP, in r²SCAN+rVV10 without spin, then relaxed each glass's atoms and volume at 0 K. Springs kept the hot anions from pairing. So fast a quench leaves more disorder than a real glass has, and the composition may really crystallise or unmix.", "cell": "Number 2 of 6. One cell's values scatter about the glass's.", "atoms_in_the_cell": {"Al": 4, "O": 65, "Si": 19, "Y": 14}, "structure": {"method": "A learned potential's quench, last relaxed in r²SCAN+rVV10 by our DFT code.", "cubic_cell_side_angstrom": 11.1, "positions_angstrom": {"Al": [[8.91, 10.27, 3.22], [10.12, 2.67, 6.6], [1.4, 5.43, 0.06], [5.19, 8.79, 7.42]], "O": [[4.41, 7.25, 7.61], [0.39, 3.91, 5.73], [0.32, 1.44, 6.53], [1.91, 7.41, 6.84], [1.93, 0.18, 3.76], [0.93, 4.57, 3.2], [1.0, 3.86, 0.71], [1.01, 9.73, 9.72], [4.32, 3.38, 1.64], [10.89, 9.63, 6.91], [7.34, 8.11, 11.02], [6.83, 2.74, 0.37], [0.58, 5.38, 9.59], [1.82, 8.61, 4.29], [3.48, 6.63, 4.81], [2.91, 9.79, 0.58], [6.46, 8.87, 8.62], [7.0, 0.6, 9.14], [4.37, 10.26, 8.05], [10.19, 9.17, 3.68], [7.29, 10.19, 3.93], [3.07, 2.48, 4.67], [5.78, 2.83, 4.37], [5.81, 5.14, 0.43], [2.02, 2.25, 2.22], [9.08, 1.56, 7.85], [4.43, 3.26, 6.65], [9.94, 3.51, 10.35], [0.74, 6.42, 4.8], [0.36, 10.37, 1.1], [9.66, 0.56, 4.05], [4.92, 8.28, 10.52], [1.07, 6.96, 0.87], [5.65, 9.19, 5.76], [7.25, 3.94, 9.3], [4.48, 8.27, 2.98], [7.94, 2.44, 2.91], [7.28, 0.08, 6.45], [2.63, 10.23, 6.13], [9.06, 7.21, 1.76], [1.06, 2.88, 8.9], [9.12, 2.85, 5.15], [10.07, 4.06, 7.83], [3.17, 5.25, 0.09], [2.38, 7.29, 9.44], [9.33, 6.52, 10.24], [5.99, 6.08, 4.0], [9.81, 8.88, 10.92], [8.34, 8.85, 5.96], [2.73, 1.2, 7.86], [6.47, 6.34, 9.16], [9.66, 5.38, 4.13], [4.58, 0.77, 5.89], [1.77, 0.85, 10.55], [4.72, 1.02, 0.26], [4.23, 0.77, 3.08], [7.16, 5.03, 6.64], [8.8, 10.65, 1.51], [2.97, 5.16, 7.8], [9.94, 0.43, 10.36], [9.67, 7.49, 7.81], [4.77, 3.54, 9.74], [10.53, 2.58, 2.7], [4.0, 6.0, 2.27], [8.84, 10.04, 8.25]], "Si": [[9.97, 10.41, 0.42], [2.79, 1.46, 3.39], [10.97, 3.94, 9.23], [4.63, 6.78, 3.61], [0.05, 4.94, 4.56], [2.04, 7.3, 5.21], [9.44, 8.96, 7.18], [6.3, 7.77, 9.83], [2.88, 6.76, 8.0], [8.83, 7.58, 0.24], [4.62, 2.35, 5.35], [3.53, 0.11, 7.01], [6.17, 3.86, 10.51], [4.37, 4.9, 1.15], [9.29, 2.1, 3.69], [1.58, 10.44, 11.09], [8.0, 0.3, 7.89], [0.77, 3.31, 2.2], [7.14, 9.86, 5.49]], "Y": [[8.46, 2.08, 10.18], [8.46, 5.61, 8.34], [5.25, 10.57, 10.09], [3.14, 2.45, 10.93], [7.47, 4.57, 4.58], [0.14, 7.69, 9.46], [3.77, 9.93, 4.19], [2.14, 3.18, 6.94], [0.45, 0.54, 8.59], [5.29, 4.88, 7.83], [3.28, 7.72, 0.69], [10.84, 7.35, 2.83], [5.92, 1.91, 2.19], [0.41, 10.5, 5.04]]}}, "density": {"method": "The volume that VASP's r²SCAN+rVV10 gave after the learned potential's quench.", "known_error": "It was 4% from the measured density (root mean square) in 45 oxide glasses and dense films.", "g_per_cm3": 3.55}, "thermal_conductivity": {"method": "Calculated by the harmonic theory of Allen and Feldman, in r²SCAN+rVV10 without spin, by our plane-wave PAW DFT code. That relaxed the cell's atoms again at its volume, to 0.003 eV/Å, and found its force constants by perturbation theory, at 500 eV and Γ. They were interpolated to 4×4×4 wavevectors, with the long-ranged forces of the Born charges. A mode's diffusivity sums its couplings to the others by the heat flux, and we gave that sum's delta function a Gaussian's standard deviation of 1.3 meV, which is four spacings of the lower half of the modes. The modes have Bose–Einstein statistics, and the structure is frozen at every temperature. Anharmonicity, the long free paths of sound waves, any electrons' heat and a film's interfaces are left out.", "known_error": "It usually reads low, and it failed its check on films. For about 55 bulk oxide glasses at room temperature, it gave a median 0.8 of the measured value, and 0.65 to 1.1 for eight in ten. About a quarter of those were measured as diffusivities, which we multiplied by our own heat capacities. For 19 oxide and nitride films the median was 0.8 too, but that range was 0.5 to 1.6, and it predicted the changes between one laboratory's films no better than assuming none. In–Zn and In–Ga–Zn oxides read 0.45 to 0.75, and no oxide of Hf or Zr could be checked. Other temperatures are nearly unchecked, and the cold values can be much lower still, as Si₃N₄'s was at 100 K.", "cautions": ["Some of these results are doubtful; see the notes after them."], "at_300_k_w_per_m_k": 0.757, "along_x_y_and_z_at_300_k_w_per_m_k": [0.809, 0.738, 0.725], "by_temperature_w_per_m_k": {"100 K": 0.415, "150 K": 0.553, "200 K": 0.645, "250 K": 0.71, "300 K": 0.757, "400 K": 0.822, "500 K": 0.861, "600 K": 0.886}, "notes_on_the_results": {"cautions": ["In this cell, some interpolated modes away from Γ are imaginary, and are left out."]}}, "dielectric_response": {"method": "Perturbation theory in r²SCAN+rVV10 by our DFT code, on a shifted 2×2×2 mesh, with the ions' part from the harmonic modes at Γ. One soft mode can dominate that part in a cell.", "known_error": "These weren't themselves checked against measurements. In 356 oxide cells both constants were a median 2% above those of a method in VASP, whose static constant erred by about 25% against measured oxides. That one was 1.6 to 1.8 times too high for five of nine films with much La or Zr, and only 0.4 to 0.6 of the four highest measured constants, those of Nb₂O₅, SrTa₂O₆, LaLuO₃ and a bismuth borate.", "electronic_dielectric_constant": 2.88, "static_dielectric_constant": 10.5, "mean_born_charges_e": {"Al": 2.75, "O": -1.88, "Si": 3.16, "Y": 3.66}}, "run_times": ["r²SCAN+rVV10 relaxation, perturbation theory with a field and Allen–Feldman sums in our DFT code (102 atoms): 654 s on 16 vCPUs (Intel Xeon)."]}